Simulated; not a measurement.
{"formula": "Ca12Zn6Al", "space_group": "Im-3", "property": "Bader charges", "method": {"name": "r²SCAN, with Bader's analysis of the density", "program": "our DFT code", "known_error": "In our tests on over 100 crystals, our DFT code's and VASP's mean charges of an element differed by 0.01 e in the median, and by about 0.3 e at most, in perchlorates, where our DFT code's match a calculation with all the electrons."}, "notes": ["A Bader charge is not an oxidation state: in a salt it's usually smaller, and in an alloy it also counts how the atoms share the space.", "Our own script averages the atoms' charges, and gives any maximum of the density on a bond between two like atoms of a non-metal or metalloid to those atoms.", "Electrons between the atoms, as in an electride, count as an atom's unless the density has a maximum there."], "structure": {"cell": {"a": 10.439}, "sites": [["Ca", "24g", 0, 0.1835, 0.2898], ["Zn", "12e", 0.1211, 0, 0.5], ["Al", "2a", 0, 0, 0]], "relaxed_in": "r²SCAN", "starting_structure": "a calculated one from the Alexandria database"}, "values": {"mean_charges_e": {"Ca": 1.22, "Zn": -1.89, "Al": -3.23}, "mean_basin_volumes_Å3": {"Ca": 18.8, "Zn": 45.3, "Al": 71.2}}, "ground_state": {"method": "r²SCAN", "program": "our DFT code", "energy_above_hull_meV_per_atom": 24, "magnetic_order": "none"}, "run_times": {"this_property": ["Our DFT code, r²SCAN single point with Bader charges (19 atoms, 6×6×6 k-mesh): 12 s on 16 vCPUs (AMD EPYC)."]}}